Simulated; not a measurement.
{"title": "H₂Se(g) → SeH* + H*, at an adatom and the nearest rest atom (bare Ge and bare Ge) on Ge(111)-2×2 with adatoms", "sort": "dissociative adsorption", "process": "epitaxy on Ge from the vapour, or its doping, pretreatment or contamination", "equation": "H₂Se(g) → SeH* + H*", "surface": "Ge(111)-2×2 with adatoms: one adatom over a second-layer atom (the T4 site) and one rest atom in each 2×2 unit, as a model of the clean face's larger reconstruction. It is clean. The site is an adatom and the nearest rest atom (Ge and Ge), which are bare. In the equation, * marks a group on the surface.", "molecules": ["hydrogen selenide"], "series": [{"series": "dissociative adsorption, as the reaction changes (crystal: Ge; face: (111)-2×2 with adatoms; cover of the other sites: none; at an adatom and the nearest rest atom (bare Ge and bare Ge))", "what_changes": "the reaction", "here": "H₂Se(g) → SeH* + H*"}, {"series": "dissociative adsorption, as the crystal changes (reaction: H₂Se(g) → SeH* + H*; face: (111)-2×2 with adatoms; cover of the other sites: none; site: an adatom and the nearest rest atom)", "what_changes": "the crystal", "here": "Ge, at an adatom and the nearest rest atom (bare Ge and bare Ge)"}, {"series": "dissociative adsorption, as the face changes (reaction: H₂Se(g) → SeH* + H*; crystal: Ge; cover of the other sites: none)", "what_changes": "the face", "here": "(111)-2×2 with adatoms, at an adatom and the nearest rest atom (bare Ge and bare Ge)"}], "method": {"slab": "The slab has 8 atomic layers, and was built at the bulk's r²SCAN+rVV10 lattice constants. Its lowest two layers are held, as is the underside's ending of H. The top's reconstruction and cover were chosen, and weren't tested against others. For this record DFT relaxed all but the 36 held atoms of the slab's 111 (Ge₉₉H₁₂), in a periodic cell of 13.86 by 13.86 Å at 60° (1.66 nm²) that is 30 Å high.", "dft": "Plane-wave PAW DFT in our DFT code, with a cutoff of 510 eV (around which the plane waves fade out), a 2×2 mesh of k-points shifted from Γ by 0.5 and 0.5 of a step, Gaussian smearing of 0.02 eV and a dipole correction. Each gas is one molecule in a box, at the same cutoff. Structures were converged on r²SCAN+rVV10's own forces, to 0.03 eV/Å unless a doubt says otherwise, by our optimiser, in which a learned potential only chooses the next point. Each energy is then a single point with a search for lower electronic states, magnetic ones included. The values in HSE06-D3(BJ), rev-vdW-DF2 and RPBE are such single points on r²SCAN+rVV10's structures, and not those methods' own minima or saddles. RPBE has no dispersion term, so can put a state that dispersion binds, as it does a large adsorbed molecule, far too high.", "search": "Paths were searched with the potential PET-MAD (PET-MAD-S 1.6, learned from r²SCAN without spin), with D3(BJ) added. From 4 choices of reacting atoms it relaxed 98 poses with the bonds half made, tried to climb from 8 of them to saddles, and drove the bonds from 10 other starts, and found 16 paths, repeats included. The choices were of these sorts: SeH goes to the Ge adatom and H to the Ge rest atom; SeH goes to the Ge rest atom and H to the Ge adatom. 3 of the lowest paths were then tried in DFT. The record gives one that runs downhill from the gas if there is one, and otherwise the lowest, preferring those without side reactions. Each saddle has a negative curvature in DFT, and was followed down on both sides. A lower path, or another reaction altogether, may exist. Any barrier between the gas and the path's start wasn't searched for in DFT.", "zero_point_terms": "They are harmonic, from the vibrations of 12 atoms at and around the reacting bonds, with all the others held. Each is for r²SCAN+rVV10's own states, and needn't suit a method whose value is between others.", "warnings": "The optimiser's points go through the program's interface for dynamics, which can warn of a trajectory's energy whenever the search jumps to an unrelated structure. A real change of electronic state at a given structure shows against its single point, and is then listed as a doubt."}, "known_errors": ["This sort of step missed our check against measurements. Against 3 measured activation energies of hydrides' and HCl's sticking on Si(001) and Ge(001), with zero-point terms added and the lowest of our mechanisms for each, r²SCAN+rVV10 was off by 0.33 eV on average (98% of their mean size), and too low in each. On the same structures the error was 0.26 eV (77%) in HSE06-D3(BJ), 0.21 eV (62%) in rev-vdW-DF2, 0.19 eV (57%) in RPBE. An apparent activation energy of sticking is only a rough measure of the saddle's energy from the gas.", "In 94 random steps of this kind, a second search with two to four times the tries found a path more than 0.1 eV lower, or one with no barrier, in 6, where barriers averaged 1.0 eV. Six slower ones hadn't ended, and neither search can find a mechanism that wasn't among its routes.", "On our structures, mostly of non-metals, VASP's single points repeated 133 of r²SCAN+rVV10's barriers to 0.008 eV on average (1% of their mean size), and 159 reaction energies to 0.012 eV (1%). A finer k-mesh moved such values by under 0.01 eV on average (under 1%), and by 0.17 eV at most.", "Energies are electronic ones, extrapolated to no smearing, with no zero-point, thermal or entropy terms and no spin–orbit coupling. They hold for this slab and coverage, and the slab's size wasn't varied for this case."], "reacting_bonds": {"site_and_mechanism": "SeH goes to the Ge adatom and H to the Ge rest atom", "bonds_to_form": ["Se112–Ge110", "H113–Ge3"], "bonds_to_break": ["Se112–H113"]}, "outcome": "One saddle was found on the path.", "values": [{"quantity": "barrier", "definition": "The energy of the saddle less that of the adsorbed complex. The path itself starts 0.03 eV above the latter, and no barrier between those two was calculated.", "eV": {"r²SCAN+rVV10": 0.06, "HSE06-D3(BJ)": 0.11, "rev-vdW-DF2": 0.08, "RPBE": 0.04}, "agreement": "The slab's 3 methods with dispersion span 0.05 eV.", "zero_point_term_to_add_eV": {"r²SCAN+rVV10": -0.03}}, {"quantity": "saddle's energy from the gas", "definition": "The energy of the saddle less that of the reactants apart. It's negative where the saddle lies below the gas's level.", "eV": {"r²SCAN+rVV10": -0.29, "HSE06-D3(BJ)": -0.35, "rev-vdW-DF2": -0.23, "RPBE": 0.13}, "agreement": "The slab's 3 methods with dispersion agree on the sign, and span 0.12 eV, or 41% of r²SCAN+rVV10's value. RPBE, without dispersion, has the opposite sign to r²SCAN+rVV10.", "zero_point_term_to_add_eV": {"r²SCAN+rVV10": 0.0}}, {"quantity": "reverse barrier", "definition": "The energy of the saddle less that of the path's end.", "eV": {"r²SCAN+rVV10": 1.08, "HSE06-D3(BJ)": 1.12, "rev-vdW-DF2": 0.81, "RPBE": 0.98}, "agreement": "The slab's 3 methods with dispersion span 0.31 eV, or 29% of r²SCAN+rVV10's value.", "zero_point_term_to_add_eV": {"r²SCAN+rVV10": -0.06}}, {"quantity": "largest rise", "definition": "Each method's own largest rise from one state to a later one, between the reactants and the products, among the states that it calculated. In r²SCAN+rVV10 it's from the adsorbed complex to the saddle.", "eV": {"r²SCAN+rVV10": 0.06, "HSE06-D3(BJ)": 0.11, "rev-vdW-DF2": 0.08, "RPBE": 0.13}, "agreement": "The slab's 3 methods with dispersion span 0.05 eV.", "zero_point_term_to_add_eV": {"r²SCAN+rVV10": -0.03}}, {"quantity": "adsorption energy", "definition": "The energy of the adsorbed complex less that of the reactants apart. It's negative where the gas binds, before it reacts. Only places near the reacting sites were searched.", "eV": {"r²SCAN+rVV10": -0.35, "HSE06-D3(BJ)": -0.46, "rev-vdW-DF2": -0.31, "RPBE": 0.09}, "agreement": "The slab's 3 methods with dispersion agree on the sign, and span 0.15 eV, or 43% of r²SCAN+rVV10's value. RPBE, without dispersion, has the opposite sign to r²SCAN+rVV10.", "zero_point_term_to_add_eV": {"r²SCAN+rVV10": 0.03}}, {"quantity": "reaction energy", "definition": "The energy of the path's end less that of the reactants apart. It's negative where the step releases energy. The product is the minimum in which this path ends, and may not be the lowest.", "eV": {"r²SCAN+rVV10": -1.37, "HSE06-D3(BJ)": -1.47, "rev-vdW-DF2": -1.04, "RPBE": -0.86}, "agreement": "The slab's 3 methods with dispersion agree on the sign, and span 0.43 eV, or 31% of r²SCAN+rVV10's value. RPBE, without dispersion, has the same sign as r²SCAN+rVV10.", "zero_point_term_to_add_eV": {"r²SCAN+rVV10": 0.06}}], "rate_constants": {"about": "log₁₀ of rates in s⁻¹ over one saddle at one site, by harmonic transition-state theory. Each takes its method's energies, and r²SCAN+rVV10's quantum vibrations of the atoms that the zero-point terms cover, with those under 50 cm⁻¹ raised to that. The spread is that of the methods with dispersion. It isn't the whole error, since tunnelling, other paths, anharmonic motion and the other atoms' entropy are left out. None is given where a barrier is too low for the theory, or from a molecule that the method binds by under 3kT. They haven't been checked against measurements, and aren't rates of growth or etching.", "tables": [{"of": "From the gas over the saddle. It's for a free site and an ideal gas at 1 Torr, and holds while adsorbed molecules mostly desorb again. None is given where they would mostly fill the site.", "rates": [{"celsius": 300, "log10_per_second": {"r²SCAN+rVV10": 4.0, "HSE06-D3(BJ)": 4.6, "rev-vdW-DF2": 3.5, "RPBE": 0.4}, "spread_in_decades": 1.1}, {"celsius": 400, "log10_per_second": {"r²SCAN+rVV10": 3.7, "HSE06-D3(BJ)": 4.2, "rev-vdW-DF2": 3.2, "RPBE": 0.6}, "spread_in_decades": 1.0}, {"celsius": 500, "log10_per_second": {"r²SCAN+rVV10": 3.5, "HSE06-D3(BJ)": 3.9, "rev-vdW-DF2": 3.1, "RPBE": 0.8}, "spread_in_decades": 0.8}]}, {"of": "From the adsorbed complex over the saddle. The molecule can desorb instead, so this doesn't rank gases by how readily they react.", "rates": [{"celsius": 300, "log10_per_second": {"r²SCAN+rVV10": null, "HSE06-D3(BJ)": 10.2, "rev-vdW-DF2": 10.5, "RPBE": null}}, {"celsius": 400, "log10_per_second": {"r²SCAN+rVV10": null, "HSE06-D3(BJ)": 10.3, "rev-vdW-DF2": 10.5, "RPBE": null}}, {"celsius": 500, "log10_per_second": {"r²SCAN+rVV10": null, "HSE06-D3(BJ)": 10.3, "rev-vdW-DF2": 10.5, "RPBE": null}}]}, {"of": "Backwards from the path's end over the saddle.", "rates": [{"celsius": 300, "log10_per_second": {"r²SCAN+rVV10": 3.7, "HSE06-D3(BJ)": 3.4, "rev-vdW-DF2": 6.1, "RPBE": 4.6}, "spread_in_decades": 2.7}, {"celsius": 400, "log10_per_second": {"r²SCAN+rVV10": 5.1, "HSE06-D3(BJ)": 4.8, "rev-vdW-DF2": 7.1, "RPBE": 5.9}, "spread_in_decades": 2.3}, {"celsius": 500, "log10_per_second": {"r²SCAN+rVV10": 6.1, "HSE06-D3(BJ)": 5.9, "rev-vdW-DF2": 7.9, "RPBE": 6.8}, "spread_in_decades": 2.0}]}]}, "notes": ["In the potential, 1 of the 16 paths that were found reached the product with no saddle."], "states": {"about": "All of these are r²SCAN+rVV10's, unless a key names another method. An atom's number is its place in the cell, and a bonded neighbour is any atom within about 1.3 times the sum of the covalent radii, which at a saddle can be a mere contact. Energies count from the surface before the step, with any arriving gas far away. An imaginary wavenumber is from DFT's curvature along a direction that the optimiser's model gave, so its size is a lower limit. Stiff vibrations are the harmonic ones above 1300 cm⁻¹, of the atoms around the reacting bonds alone. Bader's charges are left out where their basins were doubtful, and on a slab with covalent bonds between like atoms, where their signs can mislead. Löwdin's are on another scale, and are too positive by the electrons that their orbitals miss, as their mean shows. A slab's gap and edges are those of the whole thin slab at its k-points, surface states and underside included, so they aren't the material's own. Those points omit Γ, so they can overstate even the slab's gap, and serve only to compare states. Where a molecule has no bound empty level, its LUMO is a state of its box. The dipole is the whole cell's, and is positive where its positive end is on top.", "in_order": [{"state": "the surface before the step", "is": "a minimum", "bonded_neighbours_Å": {"Ge3": "Ge14 2.48, Ge17 2.48, Ge15 2.48", "Ge110": "Ge16 2.59, Ge2 2.62, Ge4 2.63, Ge6 2.63"}, "loewdin_charges_e": {"Ge3": -0.09, "Ge110": 0.11, "mean of all atoms": 0.03}, "gap_eV": {"r²SCAN+rVV10": 0.6, "HSE06-D3(BJ)": 0.87}, "band_edges_from_the_vacuum_eV": {"r²SCAN+rVV10": {"highest_filled": -4.81, "lowest_empty": -4.21}, "HSE06-D3(BJ)": {"highest_filled": -4.88, "lowest_empty": -4.01}}, "dipole_e_Å": -0.26}, {"state": "the arriving gas", "is": "a molecule of H₂Se", "lengths_Å": {"Se112–H113": 1.46}, "stiff_vibrations_per_cm": [2427, 2441], "bonded_neighbours_Å": {"Se112": "H114 1.46, H113 1.46", "H113": "Se112 1.46"}, "loewdin_charges_e": {"Se112": -0.11, "H113": 0.12, "mean of all atoms": 0.04}, "homo_lumo_gap_eV": {"r²SCAN+rVV10": 5.63, "HSE06-D3(BJ)": 5.88}}, {"state": "the adsorbed complex", "is": "a minimum off the path, the lowest that was found with the gas whole, which may lie at another site", "energy_eV": -0.35, "lengths_Å": {"Se112–H113": 1.47, "Se112–Ge2": 3.71, "Se112–Ge10": 3.78}, "stiff_vibrations_per_cm": [2393, 2405], "bonded_neighbours_Å": {"Ge2": "Ge24 2.50, Ge14 2.50, Ge16 2.50, Ge110 2.63", "Ge10": "Ge19 2.49, Ge24 2.50, Ge22 2.50, Ge111 2.63", "Se112": "H113 1.47, H114 1.47", "H113": "Se112 1.47"}, "loewdin_charges_e": {"Ge2": 0.02, "Ge10": 0.02, "Se112": -0.05, "H113": 0.12, "mean of all atoms": 0.03}, "gap_eV": {"r²SCAN+rVV10": 0.59, "HSE06-D3(BJ)": 0.86}, "dipole_e_Å": -0.24}, {"state": "the path's start", "is": "a minimum", "energy_eV": -0.31, "lengths_Å": {"Se112–Ge110": 3.12, "H113–Ge3": 2.51, "Se112–H113": 1.5}}, {"state": "the saddle", "is": "a saddle", "energy_eV": -0.29, "lengths_Å": {"Se112–Ge110": 2.83, "H113–Ge3": 2.02, "Se112–H113": 1.63}, "angles_deg": {"H113–Se112–Ge110": 93, "Se112–H113–Ge3": 168}, "imaginary_wavenumber_per_cm": 86, "stiff_vibrations_per_cm": [2412], "bonded_neighbours_Å": {"Ge3": "Ge14 2.46, Ge17 2.46, Ge15 2.46", "Ge110": "Ge6 2.59, Ge2 2.59, Ge16 2.73, Ge4 2.89, Se112 2.83", "Se112": "H114 1.47, H113 1.63, Ge110 2.83", "H113": "Se112 1.63"}, "loewdin_charges_e": {"Ge3": -0.1, "Ge110": 0.1, "Se112": 0.0, "H113": 0.07, "mean of all atoms": 0.03}, "gap_eV": {"r²SCAN+rVV10": 0.58, "HSE06-D3(BJ)": 0.84}, "dipole_e_Å": -0.16}, {"state": "the path's end", "is": "a minimum", "energy_eV": -1.37, "lengths_Å": {"Se112–Ge110": 2.39, "H113–Ge3": 1.54, "Se112–H113": 5.01}, "stiff_vibrations_per_cm": [2052, 2394], "bonded_neighbours_Å": {"Ge3": "H113 1.54, Ge15 2.43, Ge14 2.43, Ge17 2.43", "Ge110": "Se112 2.39, Ge6 2.60, Ge2 2.62, Ge4 2.64, Ge16 2.88", "Se112": "H114 1.47, Ge110 2.39", "H113": "Ge3 1.54"}, "loewdin_charges_e": {"Ge3": 0.1, "Ge110": 0.18, "Se112": -0.14, "H113": -0.01, "mean of all atoms": 0.03}, "gap_eV": {"r²SCAN+rVV10": 0.54, "HSE06-D3(BJ)": 0.8}, "dipole_e_Å": -0.31}]}, "structures": {"about": "Positions in Å of the reacting groups and the atoms that hold them, with the vacuum along +z. The slab is periodic in its plane, so two bonded atoms may be printed a cell apart. The minima and saddles are r²SCAN+rVV10's.", "the path's start": "Ge2 9.28 0.12 18.03; Ge3 5.77 2.00 18.70; Ge4 12.57 2.01 18.04; Ge6 9.28 3.90 18.04; Ge14 6.85 0.14 17.48; Ge15 3.61 2.01 17.51; Ge16 10.38 2.01 16.86; Ge17 6.84 3.87 17.48; Ge110 10.28 2.00 19.52; Se112 8.22 2.04 21.86; H113 7.19 2.06 20.77; H114 8.17 0.58 21.91", "the saddle": "Ge2 9.28 0.13 18.03; Ge3 5.78 2.00 18.59; Ge4 12.57 2.01 18.06; Ge6 9.28 3.89 18.04; Ge14 6.86 0.11 17.46; Ge15 3.57 2.01 17.51; Ge16 10.40 2.01 16.88; Ge17 6.86 3.90 17.46; Ge110 10.12 2.00 19.60; Se112 8.00 2.09 21.47; H113 6.86 2.06 20.31; H114 7.89 0.64 21.61", "the path's end": "Ge2 9.37 0.18 18.11; Ge3 5.77 2.00 18.21; Ge4 12.49 2.01 18.12; Ge6 9.37 3.83 18.11; Ge14 6.95 0.02 17.47; Ge15 3.46 2.01 17.45; Ge16 10.40 2.01 16.81; Ge17 6.95 3.99 17.47; Ge110 10.37 2.02 19.69; Se112 10.19 2.16 22.07; H113 5.75 2.00 19.75; H114 10.70 0.79 22.22"}, "run_times": ["relaxations with the learned potential PET-MAD and D3(BJ) (111 atoms): 57 s on 8 vCPUs (AMD EPYC).", "search for the step's paths with the learned potential PET-MAD and D3(BJ) (114 atoms): 1,209 s on 16 vCPUs (Intel Xeon).", "r²SCAN+rVV10 relaxation in our DFT code, with the learned potential PET-MAD choosing the steps, 4 runs (111 to 114 atoms): 97 to 1,243 s each on 16 vCPUs (AMD EPYC, Intel Xeon).", "r²SCAN+rVV10 single point in our DFT code, with a search for lower electronic states, 7 runs (111 to 114 atoms): 331 to 901 s each on 16 vCPUs (AMD EPYC, AMD EPYC 9755, Intel Xeon).", "r²SCAN+rVV10 relaxation of a molecule in our DFT code, with the learned potential PET-MAD choosing the steps (3 atoms): 20 s on 8 vCPUs (AMD EPYC).", "r²SCAN+rVV10 single point of a molecule in our DFT code, with a search for lower electronic states (3 atoms): 17 s on 8 vCPUs (AMD EPYC).", "r²SCAN+rVV10 search for saddles and their ends in our DFT code, with the learned potential PET-MAD choosing the steps (114 atoms): 3,199 s on 16 vCPUs (AMD EPYC).", "rev-vdW-DF2 single point of a molecule in our DFT code, with a search for lower electronic states (3 atoms): 12 s on 8 vCPUs (AMD EPYC).", "RPBE single point of a molecule in our DFT code, with a search for lower electronic states (3 atoms): 6 s on 8 vCPUs (AMD EPYC).", "HSE06-D3(BJ) single point of a molecule in our DFT code, with a search for lower electronic states (3 atoms): 12 s on 8 vCPUs (AMD EPYC).", "rev-vdW-DF2 single point in our DFT code, with a search for lower electronic states (111 atoms): 1,041 s on 16 vCPUs (Intel Xeon).", "RPBE single point in our DFT code, with a search for lower electronic states (111 atoms): 260 s on 16 vCPUs (AMD EPYC).", "HSE06-D3(BJ) single point in our DFT code, with a search for lower electronic states (111 atoms): 1,882 s on 32 vCPUs (Intel Xeon).", "rev-vdW-DF2 single points on 3 structures in our DFT code, with a search for lower electronic states (114 atoms): 1,347 s on 16 vCPUs (Intel Xeon).", "RPBE single points on 3 structures in our DFT code, with a search for lower electronic states (114 atoms): 1,343 s on 16 vCPUs (Intel Xeon).", "HSE06-D3(BJ) single points on 3 structures in our DFT code, with a search for lower electronic states (114 atoms): 127 s on one H100.", "r²SCAN+rVV10 force constants by finite differences in our DFT code, 4 runs (111 to 114 atoms): 1,346 to 4,394 s each on 16 vCPUs (AMD EPYC, Intel Xeon).", "r²SCAN+rVV10 force constants by finite differences in our DFT code (3 atoms): 35 s on 8 vCPUs (AMD EPYC)."]}